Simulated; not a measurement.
{"series": "Mg between the atoms in diamond, at each charge, as a scatterer of heat", "what_changes": "the charge", "about": "These values are gathered from the members' own records, and the series may have further members that aren't given here. A pair of members is compared in the methods that have both. The methods disagree on it if two put it in opposite orders, each by more than any stated margin, and it's otherwise too close to tell if one is within that margin. Signs are counted likewise. A percentage is null where the mean size is within the margin. Agreement between methods doesn't show that they're right.", "quantities": [{"quantity": "the thermal resistivity that 1e20 defects per cm³ add at 300 K, in m K/kW", "methods_and_checks": ["Each value is from VASP's force constants in that method, our T-matrix for one defect, and phono3py's Boltzmann equation, with our own sum over the three lowest branches. HSE06 and PBEsol take part of their force constants from r²SCAN, so the three aren't independent. Scattering by free carriers is left out, and for dopants that give them the measured added resistivity is typically four times r²SCAN's. For other impurities r²SCAN's is typically off by a factor of 1.6, either way. Both missed our pass mark of 1.5. Defects nearly always lower the conductivity, so the tally of signs says little here."], "members": [{"member": "a charge of +2", "r²SCAN": 1.6, "HSE06": 1.3, "PBEsol": 1.59}, {"member": "a charge of 0", "r²SCAN": 1.98, "HSE06": 1.56, "PBEsol": 1.99}, {"member": "a charge of −2", "r²SCAN": 2.03, "HSE06": 1.84, "PBEsol": 2.03}], "agreement": {"all methods": {"on_each_member's_sign": {"agree": 3, "disagree": 0}, "on_each_pair's_order": {"agree": 3, "disagree": 0}}, "HSE06 against r²SCAN": {"on_each_member's_sign": {"agree": 3, "disagree": 0}, "on_each_pair's_order": {"agree": 3, "disagree": 0}, "mean_difference": -0.303, "mean_absolute_difference_as_percent_of_the_mean_size": 16.2, "mean_absolute_difference_in_changes_between_members_as_percent_of_their_mean_size": 53.5}, "PBEsol against r²SCAN": {"on_each_member's_sign": {"agree": 3, "disagree": 0}, "on_each_pair's_order": {"agree": 3, "disagree": 0}, "mean_difference": 0.0, "mean_absolute_difference_as_percent_of_the_mean_size": 0.4, "mean_absolute_difference_in_changes_between_members_as_percent_of_their_mean_size": 4.7}}}, {"quantity": "the fall in the conductivity, as a mean over directions, at 300 K with 1e20 defects per cm³, in per cent", "methods_and_checks": ["Each value is from VASP's force constants in that method, our T-matrix for one defect, and phono3py's Boltzmann equation, with our own sum over the three lowest branches. HSE06 and PBEsol take part of their force constants from r²SCAN, so the three aren't independent. Scattering by free carriers is left out, and for dopants that give them the measured added resistivity is typically four times r²SCAN's. For other impurities r²SCAN's is typically off by a factor of 1.6, either way. Both missed our pass mark of 1.5. Defects nearly always lower the conductivity, so the tally of signs says little here."], "members": [{"member": "a charge of +2", "r²SCAN": 78.2, "HSE06": 76.6, "PBEsol": 77.9}, {"member": "a charge of 0", "r²SCAN": 81.7, "HSE06": 79.7, "PBEsol": 81.6}, {"member": "a charge of −2", "r²SCAN": 82.1, "HSE06": 82.2, "PBEsol": 81.9}], "agreement": {"margin": 1.0, "all methods": {"on_each_member's_sign": {"agree": 3, "disagree": 0}, "on_each_pair's_order": {"agree": 2, "disagree": 0, "too_close_to_tell": 1}}, "HSE06 against r²SCAN": {"on_each_member's_sign": {"agree": 3, "disagree": 0}, "on_each_pair's_order": {"agree": 2, "disagree": 0, "too_close_to_tell": 1}, "mean_difference": -1.17, "mean_absolute_difference_as_percent_of_the_mean_size": 1.5, "mean_absolute_difference_in_changes_between_members_as_percent_of_their_mean_size": 53.8}, "PBEsol against r²SCAN": {"on_each_member's_sign": {"agree": 3, "disagree": 0}, "on_each_pair's_order": {"agree": 2, "disagree": 0, "too_close_to_tell": 1}, "mean_difference": -0.2, "mean_absolute_difference_as_percent_of_the_mean_size": 0.2, "mean_absolute_difference_in_changes_between_members_as_percent_of_their_mean_size": 5.1}}}]}